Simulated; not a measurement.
{"material": "amorphous Ga₂O₃ on Si", "family": "amorphous insulators on silicon, germanium and other cubic channels", "design": {"channel": "Si", "host": "Ga", "guest": null, "share": 0.4, "nitrogen": 0}, "what": "one periodic stack of amorphous Ga₂O₃ and Si(001), with two interfaces", "formula": "Ga54O97Si88", "method": "A stack is periodic, with two abrupt interfaces on Si(001), and has no native oxide, interlayer, hydrogen or fixed charge. The insulator has just enough extra anions to take the electrons of the faces' cut bonds. The insulator was melted and quenched between the faces by the learned potential PET-MAD, with every mass set to 25 u, under restraints that keep the channel whole, its back bonds free of anions, the anions apart and the film unpolarised. Then r²SCAN relaxed it for up to about eight steps at one k-point, with the channel's inner planes held, and lined up the two sides by the potentials at their atoms. The insulator's edges are medians over 6 cells of the glass alone, which PET-MAD quenched and r²SCAN relaxed. They are from PBE0 with 1/ε∞ of exact exchange, in one snapshot of PET-MAD's zero-point and 300 K vibrations. The channel's edges are HSE06's at r²SCAN's lattice, with the valence edge raised as spin–orbit coupling raises r²SCAN's. The code is our DFT code, but for the channel's lattice and spin–orbit shift and the glass's ε∞, which are VASP's.", "check_against_measurements": {"summary": "This method failed its check, against internal photoemission from one group on 12 channels and photoemission from seven groups on silicon. Between channels, a change in the insulator's conduction edge over the channel's valence edge was 0.68 eV off (root mean square), where 0.5 was allowed and predicting no change gives 0.70. A change of insulator was 0.69 eV off for electrons, against 0.64, and 0.87 for holes, against 0.92. Without silica, both were about twice as far off as predicting no change. Against internal photoemission, the conduction edges of insulators other than silica lay 0.5 eV too low on silicon, on average, and 0.5 eV too high on germanium. Barriers for holes were 0.7 eV too high on average, and Al₂O₃'s and HfO₂'s on silicon 0.9 to 2.3 eV too high. Nine of the alloy channels weren't compared, SiGe among them. The channel's gap, which the barrier for electrons subtracts, is unchecked, as are the density, the permittivity and the bonds.", "properties": {}}, "caveats": ["The potential feels no long-range field, and it sets where the ions near the interface end up, and so the interface's dipole. Melting eight pairs again in r²SCAN moved their mean barriers by up to 0.7 eV, and the standard errors leave that out.", "A stack has a gap if r²SCAN gives it over 0.3 eV at its one k-point. The others are averaged in, and the mean is unsound if they are the majority.", "By our own rule, a cell is partly crystallised if its cations' strongest Bragg peak is over half a perfect crystal's. Glassy ones have 0.15 to 0.4 of it, and some lie between.", "The hybrid's gaps of these glasses can miss those of real films by about 2 eV either way. Silica's is 9.9 eV against a measured 8.9 (Afanas'ev and Stesmans, 2000)."], "this_stack": {"electron_barrier_ev": null, "hole_barrier_ev": null, "r2scan_gap_at_one_k_point_ev": 0.121}, "mean_of_all_stacks": {"electron_barrier_ev": null, "hole_barrier_ev": null, "percent_with_a_gap": 0.0}, "partly_crystallised": false, "strongest_bragg_peak_of_the_cations": 0.148, "mean_atom_of_the_channel_faces": {"bonds_to_insulator_anions": 2.062, "bonds_to_insulator_cations": 0.062, "bonds_along_the_face": 0.0, "share_with_under_four_bonds": 0.0}, "largest_force_left_ev_angstrom": 0.065, "quench_ps": 14.4, "structure_from_learned_potential": {"lattice_angstrom": [[10.88, 0.0, 0.0], [0.0, 10.88, 0.0], [0.0, 0.0, 33.157]], "sites_fractional": [["Si", 0.0239, 0.0035, 0.4182], ["Si", 0.2195, 0.2239, 0.4131], ["Si", 0.9822, 0.4654, 0.4067], ["Si", 0.2853, 0.7697, 0.412], ["Si", 0.4861, 0.9847, 0.4161], ["Si", 0.7659, 0.2707, 0.4132], ["Si", 0.524, 0.5137, 0.4121], ["Si", 0.733, 0.7176, 0.4097], ["Si", 0.1229, 0.3603, 0.3667], ["Si", 0.3747, 0.1234, 0.373], ["Si", 0.1298, 0.8704, 0.3723], ["Si", 0.3809, 0.6215, 0.3703], ["Si", 0.627, 0.3726, 0.3694], ["Si", 0.8745, 0.1151, 0.3753], ["Si", 0.6254, 0.8723, 0.3725], ["Si", 0.8757, 0.616, 0.368], ["Si", 0.9923, 0.2392, 0.3284], ["Si", 0.2503, 0.9997, 0.3298], ["Si", 0.0014, 0.7493, 0.3297], ["Si", 0.2493, 0.4978, 0.3296], ["Si", 0.4972, 0.2481, 0.3299], ["Si", 0.7496, 0.9978, 0.3308], ["Si", 0.5012, 0.7505, 0.3288], ["Si", 0.7481, 0.497, 0.3271], ["Si", 0.125, 0.125, 0.2871], ["Si", 0.375, 0.375, 0.2871], ["Si", 0.125, 0.625, 0.2871], ["Si", 0.375, 0.875, 0.2871], ["Si", 0.625, 0.125, 0.2871], ["Si", 0.875, 0.375, 0.2871], ["Si", 0.625, 0.625, 0.2871], ["Si", 0.875, 0.875, 0.2871], ["Si", 0.0, 0.0, 0.2461], ["Si", 0.25, 0.25, 0.2461], ["Si", 0.0, 0.5, 0.2461], ["Si", 0.25, 0.75, 0.2461], ["Si", 0.5, 0.0, 0.2461], ["Si", 0.75, 0.25, 0.2461], ["Si", 0.5, 0.5, 0.2461], ["Si", 0.75, 0.75, 0.2461], ["Si", 0.125, 0.375, 0.2051], ["Si", 0.375, 0.125, 0.2051], ["Si", 0.125, 0.875, 0.2051], ["Si", 0.375, 0.625, 0.2051], ["Si", 0.625, 0.375, 0.2051], ["Si", 0.875, 0.125, 0.2051], ["Si", 0.625, 0.875, 0.2051], ["Si", 0.875, 0.625, 0.2051], ["Si", 0.0, 0.25, 0.1641], ["Si", 0.25, 0.0, 0.1641], ["Si", 0.0, 0.75, 0.1641], ["Si", 0.25, 0.5, 0.1641], ["Si", 0.5, 0.25, 0.1641], ["Si", 0.75, 0.0, 0.1641], ["Si", 0.5, 0.75, 0.1641], ["Si", 0.75, 0.5, 0.1641], ["Si", 0.125, 0.125, 0.123], ["Si", 0.375, 0.375, 0.123], ["Si", 0.125, 0.625, 0.123], ["Si", 0.375, 0.875, 0.123], ["Si", 0.625, 0.125, 0.123], ["Si", 0.875, 0.375, 0.123], ["Si", 0.625, 0.625, 0.123], ["Si", 0.875, 0.875, 0.123], ["Si", 0.0028, 0.0015, 0.0814], ["Si", 0.255, 0.2475, 0.0803], ["Si", 0.9972, 0.5034, 0.0827], ["Si", 0.2514, 0.7528, 0.0805], ["Si", 0.4998, 0.0009, 0.0791], ["Si", 0.7469, 0.253, 0.0801], ["Si", 0.5025, 0.4998, 0.0819], ["Si", 0.7462, 0.7524, 0.0833], ["Si", 0.1291, 0.3863, 0.043], ["Si", 0.3818, 0.1254, 0.0344], ["Si", 0.1337, 0.8846, 0.0393], ["Si", 0.3865, 0.631, 0.0408], ["Si", 0.6264, 0.3817, 0.0378], ["Si", 0.878, 0.1312, 0.0401], ["Si", 0.6279, 0.8725, 0.0391], ["Si", 0.8728, 0.6318, 0.0435], ["Si", 0.026, 0.2452, 0.0022], ["Si", 0.2363, 0.0255, 0.9879], ["Si", 0.9826, 0.7721, 0.0032], ["Si", 0.2674, 0.4999, 0.0014], ["Si", 0.4771, 0.2905, 0.9934], ["Si", 0.7789, 0.9783, 0.002], ["Si", 0.532, 0.7248, 0.9952], ["Si", 0.7454, 0.5221, 0.9982], ["Ga", 0.2848, 0.3712, 0.7225], ["Ga", 0.2502, 0.836, 0.7559], ["O", 0.1364, 0.629, 0.5789], ["O", 0.8842, 0.2619, 0.8901], ["O", 0.0312, 0.3082, 0.9556], ["O", 0.8213, 0.2815, 0.6083], ["O", 0.0779, 0.6381, 0.6552], ["Ga", 0.7162, 0.8958, 0.7571], ["Ga", 0.3031, 0.587, 0.5576], ["O", 0.0592, 0.5087, 0.4448], ["O", 0.0484, 0.5016, 0.8989], ["O", 0.1989, 0.2413, 0.7577], ["Ga", 0.6417, 0.7295, 0.6558], ["O", 0.2665, 0.3528, 0.9054], ["O", 0.7027, 0.2378, 0.4555], ["Ga", 0.1662, 0.4269, 0.8652], ["Ga", 0.9987, 0.9755, 0.7813], ["O", 0.6875, 0.7391, 0.7479], ["O", 0.0062, 0.8565, 0.8197], ["Ga", 0.2978, 0.5781, 0.795], ["Ga", 0.9664, 0.337, 0.5831], ["Ga", 0.9024, 0.6369, 0.6635], ["O", 0.2534, 0.702, 0.8915], ["O", 0.4743, 0.4534, 0.4532], ["O", 0.5739, 0.321, 0.6193], ["Ga", 0.2275, 0.2445, 0.6344], ["Ga", 0.2373, 0.1083, 0.7272], ["O", 0.4507, 0.3138, 0.7617], ["O", 0.2976, 0.4932, 0.8403], ["O", 0.7573, 0.8426, 0.8876], ["O", 0.2464, 0.8454, 0.6182], ["Ga", 0.6192, 0.6185, 0.7753], ["Ga", 0.0899, 0.0548, 0.574], ["Ga", 0.4518, 0.4031, 0.5974], ["O", 0.2539, 0.7115, 0.7161], ["O", 0.6127, 0.8038, 0.6037], ["O", 0.1849, 0.4515, 0.6832], ["O", 0.2434, 0.0306, 0.5489], ["Ga", 0.8954, 0.922, 0.6868], ["O", 0.667, 0.2821, 0.6937], ["Ga", 0.0861, 0.7669, 0.614], ["O", 0.9838, 0.1267, 0.8051], ["Ga", 0.966, 0.6261, 0.5516], ["O", 0.4879, 0.5571, 0.9047], ["O", 0.2081, 0.4949, 0.7568], ["Ga", 0.7681, 0.0139, 0.9105], ["Ga", 0.713, 0.3749, 0.6415], ["O", 0.3921, 0.7386, 0.5591], ["O", 0.3826, 0.8781, 0.4245], ["O", 0.0403, 0.6869, 0.5044], ["O", 0.3242, 0.5157, 0.6108], ["O", 0.685, 0.9252, 0.8121], ["O", 0.6745, 0.2382, 0.8129], ["Ga", 0.851, 0.4631, 0.7276], ["Ga", 0.8558, 0.8531, 0.5789], ["O", 0.4731, 0.7783, 0.9538], ["O", 0.289, 0.2271, 0.6867], ["Ga", 0.6826, 0.1124, 0.6876], ["Ga", 0.1944, 0.9551, 0.6567], ["O", 0.0167, 0.6858, 0.9663], ["O", 0.2211, 0.7324, 0.8007], ["O", 0.2478, 0.7109, 0.4545], ["Ga", 0.3642, 0.3767, 0.4845], ["O", 0.8349, 0.0691, 0.674], ["O", 0.6848, 0.4795, 0.7496], ["O", 0.7226, 0.036, 0.9609], ["O", 0.0229, 0.9019, 0.5801], ["O", 0.2575, 0.2919, 0.454], ["O", 0.8441, 0.7664, 0.5327], ["O", 0.7706, 0.9934, 0.5935], ["O", 0.2615, 0.4991, 0.5109], ["Ga", 0.3961, 0.9422, 0.8262], ["O", 0.9722, 0.171, 0.5608], ["O", 0.7511, 0.4438, 0.8804], ["Ga", 0.9974, 0.1658, 0.8613], ["Ga", 0.1606, 0.7869, 0.85], ["Ga", 0.1825, 0.2379, 0.9358], ["O", 0.4681, 0.1007, 0.8258], ["Ga", 0.4853, 0.9386, 0.699], ["O", 0.4783, 0.8303, 0.8634], ["O", 0.1303, 0.1355, 0.8939], ["O", 0.9899, 0.9405, 0.4614], ["O", 0.9319, 0.3403, 0.7503], ["Ga", 0.6386, 0.0783, 0.8282], ["O", 0.4606, 0.0064, 0.5734], ["O", 0.6701, 0.1185, 0.8811], ["O", 0.5022, 0.7683, 0.6883], ["O", 0.2107, 0.9155, 0.9532], ["O", 0.1234, 0.1144, 0.4265], ["O", 0.0378, 0.7578, 0.8878], ["O", 0.2375, 0.5659, 0.9594], ["Ga", 0.6394, 0.8024, 0.8505], ["Ga", 0.6015, 0.9749, 0.602], ["O", 0.8831, 0.878, 0.9878], ["O", 0.3056, 0.1168, 0.9459], ["O", 0.64, 0.6411, 0.8313], ["Ga", 0.3782, 0.1473, 0.5529], ["O", 0.6673, 0.1378, 0.5383], ["O", 0.8784, 0.9303, 0.7441], ["O", 0.3414, 0.2629, 0.5923], ["Ga", 0.4109, 0.7132, 0.908], ["O", 0.4454, 0.2431, 0.5124], ["Ga", 0.3311, 0.8918, 0.5713], ["O", 0.9265, 0.4672, 0.5537], ["O", 0.1231, 0.1327, 0.9891], ["O", 0.3933, 0.9101, 0.7719], ["Ga", 0.1557, 0.5937, 0.4772], ["O", 0.5203, 0.298, 0.946], ["O", 0.3526, 0.3781, 0.9899], ["O", 0.3157, 0.9793, 0.6967], ["O", 0.0727, 0.3185, 0.8361], ["O", 0.1064, 0.3531, 0.6142], ["O", 0.8176, 0.4833, 0.6698], ["O", 0.4825, 0.519, 0.5561], ["O", 0.5666, 0.021, 0.6553], ["O", 0.1549, 0.0933, 0.6265], ["O", 0.2504, 0.9395, 0.8556], ["Ga", 0.5964, 0.164, 0.4893], ["Ga", 0.7972, 0.1526, 0.5705], ["Ga", 0.7273, 0.281, 0.8677], ["Ga", 0.4117, 0.6374, 0.7126], ["O", 0.9157, 0.0193, 0.8834], ["Ga", 0.4295, 0.3887, 0.9102], ["Ga", 0.0473, 0.279, 0.7825], ["O", 0.7984, 0.7769, 0.6727], ["O", 0.5313, 0.0392, 0.4589], ["O", 0.5204, 0.3621, 0.8597], ["O", 0.0466, 0.8776, 0.6665], ["Ga", 0.5637, 0.3791, 0.7253], ["Ga", 0.9203, 0.8566, 0.8681], ["O", 0.875, 0.3709, 0.4223], ["Ga", 0.1253, 0.5829, 0.7139], ["Ga", 0.4978, 0.2718, 0.8122], ["O", 0.1435, 0.9735, 0.7503], ["O", 0.6051, 0.5844, 0.6308], ["Ga", 0.1648, 0.5088, 0.6294], ["O", 0.4335, 0.4705, 0.7017], ["O", 0.4485, 0.6203, 0.7686], ["O", 0.8208, 0.4567, 0.9624], ["Ga", 0.1203, 0.6437, 0.9263], ["O", 0.8035, 0.765, 0.4486], ["O", 0.9551, 0.6023, 0.7205], ["O", 0.6141, 0.009, 0.7303], ["Ga", 0.536, 0.6572, 0.5841], ["Ga", 0.9245, 0.7997, 0.483], ["O", 0.6269, 0.6184, 0.4236], ["Ga", 0.2322, 0.0051, 0.907], ["O", 0.912, 0.7052, 0.6056], ["Ga", 0.6089, 0.5172, 0.8685], ["Ga", 0.9162, 0.4086, 0.9201], ["O", 0.6392, 0.6224, 0.9835]]}, "structure_after_r2scan": {"lattice_angstrom": [[10.88, 0.0, 0.0], [0.0, 10.88, 0.0], [0.0, 0.0, 33.157]], "sites_fractional": [["Si", 0.0214, 0.0075, 0.4175], ["Si", 0.2166, 0.2283, 0.4129], ["Si", 0.978, 0.4663, 0.4076], ["Si", 0.281, 0.7708, 0.4114], ["Si", 0.4813, 0.9863, 0.4159], ["Si", 0.7599, 0.2723, 0.4126], ["Si", 0.5204, 0.5163, 0.4125], ["Si", 0.73, 0.7202, 0.4099], ["Si", 0.1208, 0.3644, 0.3666], ["Si", 0.372, 0.126, 0.3727], ["Si", 0.1266, 0.8725, 0.3718], ["Si", 0.3778, 0.6224, 0.3699], ["Si", 0.6224, 0.375, 0.3689], ["Si", 0.8717, 0.117, 0.3749], ["Si", 0.6232, 0.8749, 0.3723], ["Si", 0.8745, 0.6187, 0.3684], ["Si", 0.992, 0.2401, 0.329], ["Si", 0.2494, 0.0001, 0.3301], ["Si", 0.0006, 0.7493, 0.3297], ["Si", 0.2488, 0.4981, 0.3293], ["Si", 0.4963, 0.2481, 0.3297], ["Si", 0.7489, 0.998, 0.3306], ["Si", 0.5006, 0.7506, 0.3294], ["Si", 0.7479, 0.4977, 0.3279], ["Si", 0.125, 0.125, 0.2871], ["Si", 0.375, 0.375, 0.2871], ["Si", 0.125, 0.625, 0.2871], ["Si", 0.375, 0.875, 0.2871], ["Si", 0.625, 0.125, 0.2871], ["Si", 0.875, 0.375, 0.2871], ["Si", 0.625, 0.625, 0.2871], ["Si", 0.875, 0.875, 0.2871], ["Si", 0.0, 0.0, 0.2461], ["Si", 0.25, 0.25, 0.2461], ["Si", 0.0, 0.5, 0.2461], ["Si", 0.25, 0.75, 0.2461], ["Si", 0.5, 0.0, 0.2461], ["Si", 0.75, 0.25, 0.2461], ["Si", 0.5, 0.5, 0.2461], ["Si", 0.75, 0.75, 0.2461], ["Si", 0.125, 0.375, 0.2051], ["Si", 0.375, 0.125, 0.2051], ["Si", 0.125, 0.875, 0.2051], ["Si", 0.375, 0.625, 0.2051], ["Si", 0.625, 0.375, 0.2051], ["Si", 0.875, 0.125, 0.2051], ["Si", 0.625, 0.875, 0.2051], ["Si", 0.875, 0.625, 0.2051], ["Si", 0.0, 0.25, 0.1641], ["Si", 0.25, 0.0, 0.1641], ["Si", 0.0, 0.75, 0.1641], ["Si", 0.25, 0.5, 0.1641], ["Si", 0.5, 0.25, 0.1641], ["Si", 0.75, 0.0, 0.1641], ["Si", 0.5, 0.75, 0.1641], ["Si", 0.75, 0.5, 0.1641], ["Si", 0.125, 0.125, 0.123], ["Si", 0.375, 0.375, 0.123], ["Si", 0.125, 0.625, 0.123], ["Si", 0.375, 0.875, 0.123], ["Si", 0.625, 0.125, 0.123], ["Si", 0.875, 0.375, 0.123], ["Si", 0.625, 0.625, 0.123], ["Si", 0.875, 0.875, 0.123], ["Si", 0.0027, 0.0011, 0.0817], ["Si", 0.2549, 0.2477, 0.0803], ["Si", 0.9966, 0.5036, 0.083], ["Si", 0.2502, 0.7534, 0.0807], ["Si", 0.4993, 0.0015, 0.0794], ["Si", 0.7465, 0.2532, 0.0806], ["Si", 0.5018, 0.4999, 0.0821], ["Si", 0.746, 0.7516, 0.0835], ["Si", 0.1283, 0.3866, 0.0431], ["Si", 0.3813, 0.1247, 0.034], ["Si", 0.1309, 0.8831, 0.0389], ["Si", 0.3844, 0.6308, 0.0411], ["Si", 0.6253, 0.381, 0.038], ["Si", 0.8763, 0.1302, 0.0406], ["Si", 0.626, 0.8722, 0.0396], ["Si", 0.8714, 0.6303, 0.0435], ["Si", 0.0249, 0.2435, 0.0036], ["Si", 0.2351, 0.0214, 0.9899], ["Si", 0.9787, 0.7717, 0.004], ["Si", 0.2672, 0.4988, 0.0016], ["Si", 0.4764, 0.2891, 0.9946], ["Si", 0.777, 0.9775, 0.0029], ["Si", 0.5307, 0.7239, 0.9966], ["Si", 0.7421, 0.5222, 0.9992], ["Ga", 0.2711, 0.3751, 0.723], ["Ga", 0.2415, 0.838, 0.7578], ["O", 0.1271, 0.6385, 0.5792], ["O", 0.8799, 0.2625, 0.8908], ["O", 0.0256, 0.3053, 0.9568], ["O", 0.807, 0.2929, 0.6077], ["O", 0.0657, 0.6449, 0.6557], ["Ga", 0.7077, 0.897, 0.7581], ["Ga", 0.2924, 0.5932, 0.5587], ["O", 0.0509, 0.5055, 0.4469], ["O", 0.0444, 0.4984, 0.9004], ["O", 0.1853, 0.2467, 0.7575], ["Ga", 0.6325, 0.732, 0.6567], ["O", 0.262, 0.3482, 0.9069], ["O", 0.6927, 0.2408, 0.454], ["Ga", 0.1624, 0.4234, 0.8671], ["Ga", 0.9894, 0.9771, 0.7826], ["O", 0.6795, 0.7396, 0.7493], ["O", 0.9973, 0.8594, 0.8212], ["Ga", 0.29, 0.5786, 0.7966], ["Ga", 0.9547, 0.3446, 0.5833], ["Ga", 0.8923, 0.6411, 0.6652], ["O", 0.2476, 0.7026, 0.8928], ["O", 0.4704, 0.4582, 0.4538], ["O", 0.561, 0.3257, 0.62], ["Ga", 0.2149, 0.2509, 0.6347], ["Ga", 0.2258, 0.1122, 0.7278], ["O", 0.4435, 0.3128, 0.7637], ["O", 0.2906, 0.4911, 0.8412], ["O", 0.7506, 0.8431, 0.8888], ["O", 0.2349, 0.8542, 0.619], ["Ga", 0.6097, 0.6199, 0.777], ["Ga", 0.0785, 0.0625, 0.5747], ["Ga", 0.4384, 0.4077, 0.5988], ["O", 0.2435, 0.7144, 0.7178], ["O", 0.6037, 0.8072, 0.6044], ["O", 0.1725, 0.46, 0.6845], ["O", 0.2328, 0.0372, 0.5495], ["Ga", 0.8855, 0.9274, 0.6875], ["O", 0.6556, 0.2867, 0.694], ["Ga", 0.0744, 0.7759, 0.6154], ["O", 0.9722, 0.1285, 0.8065], ["Ga", 0.9584, 0.6351, 0.552], ["O", 0.4794, 0.5543, 0.9068], ["O", 0.1981, 0.4981, 0.7583], ["Ga", 0.7619, 0.0127, 0.9121], ["Ga", 0.6992, 0.3833, 0.6423], ["O", 0.3816, 0.7439, 0.5606], ["O", 0.379, 0.8784, 0.4235], ["O", 0.0334, 0.6926, 0.504], ["O", 0.3111, 0.5204, 0.6116], ["O", 0.6755, 0.9239, 0.8133], ["O", 0.667, 0.2378, 0.8144], ["Ga", 0.84, 0.4671, 0.7289], ["Ga", 0.8447, 0.8593, 0.5795], ["O", 0.4699, 0.7778, 0.9552], ["O", 0.276, 0.234, 0.6865], ["Ga", 0.6717, 0.1167, 0.6888], ["Ga", 0.1846, 0.9638, 0.6583], ["O", 0.0125, 0.6858, 0.9668], ["O", 0.2113, 0.7314, 0.8021], ["O", 0.2401, 0.7101, 0.453], ["Ga", 0.3579, 0.3835, 0.4852], ["O", 0.8225, 0.0726, 0.6733], ["O", 0.6747, 0.4814, 0.7507], ["O", 0.7174, 0.0366, 0.9624], ["O", 0.0113, 0.9096, 0.5801], ["O", 0.2538, 0.2999, 0.453], ["O", 0.8381, 0.7745, 0.5326], ["O", 0.7568, 0.9996, 0.5921], ["O", 0.2545, 0.5051, 0.5112], ["Ga", 0.3897, 0.9406, 0.828], ["O", 0.9602, 0.179, 0.5613], ["O", 0.7426, 0.4431, 0.881], ["Ga", 0.9927, 0.1637, 0.8631], ["Ga", 0.1543, 0.7869, 0.8515], ["Ga", 0.1799, 0.2326, 0.9378], ["O", 0.4609, 0.0992, 0.8276], ["Ga", 0.4764, 0.9405, 0.7011], ["O", 0.4712, 0.8286, 0.8652], ["O", 0.1257, 0.1334, 0.8952], ["O", 0.9843, 0.9448, 0.4601], ["O", 0.9247, 0.3475, 0.7519], ["Ga", 0.6312, 0.0778, 0.8297], ["O", 0.4512, 0.0117, 0.5739], ["O", 0.6673, 0.1182, 0.8821], ["O", 0.4929, 0.7691, 0.6889], ["O", 0.2058, 0.9136, 0.9545], ["O", 0.1204, 0.1186, 0.4256], ["O", 0.0296, 0.7507, 0.8875], ["O", 0.2351, 0.5652, 0.9597], ["Ga", 0.6321, 0.8016, 0.8523], ["Ga", 0.59, 0.9785, 0.6038], ["O", 0.8813, 0.8787, 0.9878], ["O", 0.305, 0.1131, 0.9462], ["O", 0.632, 0.64, 0.8329], ["Ga", 0.3686, 0.1522, 0.5533], ["O", 0.6593, 0.1493, 0.5372], ["O", 0.8695, 0.9345, 0.7448], ["O", 0.3281, 0.2693, 0.5917], ["Ga", 0.4037, 0.7107, 0.9105], ["O", 0.435, 0.2461, 0.5118], ["Ga", 0.3203, 0.8981, 0.5725], ["O", 0.921, 0.4756, 0.5536], ["O", 0.1245, 0.1348, 0.9893], ["O", 0.3869, 0.9067, 0.7738], ["Ga", 0.1473, 0.597, 0.4776], ["O", 0.5213, 0.2942, 0.9471], ["O", 0.3528, 0.3785, 0.9886], ["O", 0.3078, 0.9846, 0.6978], ["O", 0.0694, 0.3159, 0.8377], ["O", 0.0937, 0.3611, 0.615], ["O", 0.8073, 0.4879, 0.6711], ["O", 0.4704, 0.5228, 0.5572], ["O", 0.5558, 0.0253, 0.6564], ["O", 0.1417, 0.1004, 0.6268], ["O", 0.2431, 0.9389, 0.8569], ["Ga", 0.5869, 0.1695, 0.4888], ["Ga", 0.7852, 0.1606, 0.5712], ["Ga", 0.7231, 0.2809, 0.8687], ["Ga", 0.4019, 0.6396, 0.7138], ["O", 0.911, 0.0178, 0.8856], ["Ga", 0.4244, 0.385, 0.9131], ["Ga", 0.0367, 0.281, 0.7844], ["O", 0.7898, 0.781, 0.673], ["O", 0.5245, 0.0418, 0.4586], ["O", 0.5107, 0.3615, 0.8613], ["O", 0.0357, 0.8846, 0.666], ["Ga", 0.5526, 0.38, 0.727], ["Ga", 0.9142, 0.8554, 0.87], ["O", 0.8697, 0.3713, 0.4211], ["Ga", 0.1147, 0.5887, 0.7165], ["Ga", 0.4898, 0.2708, 0.8142], ["O", 0.1351, 0.975, 0.7525], ["O", 0.6005, 0.5868, 0.6302], ["Ga", 0.1525, 0.5156, 0.631], ["O", 0.4223, 0.4711, 0.7032], ["O", 0.4394, 0.6209, 0.7699], ["O", 0.815, 0.4569, 0.9627], ["Ga", 0.1152, 0.6416, 0.9272], ["O", 0.7974, 0.7699, 0.449], ["O", 0.9446, 0.6061, 0.7217], ["O", 0.6076, 0.0118, 0.7314], ["Ga", 0.5271, 0.6613, 0.5844], ["Ga", 0.9184, 0.8066, 0.4835], ["O", 0.6243, 0.6204, 0.4227], ["Ga", 0.2293, 0.0036, 0.9087], ["O", 0.9016, 0.7118, 0.6054], ["Ga", 0.5993, 0.5152, 0.8702], ["Ga", 0.9138, 0.4056, 0.9222], ["O", 0.6369, 0.6223, 0.9837]]}, "definitions": "The barrier for holes is the channel's valence edge less the insulator's, and that for electrons is the insulator's conduction edge less the channel's. By our own rule, the glass's valence edge passes over one filled level for every 20 anions, which in oxides usually puts it 0.2 to 0.7 eV under the highest, and with nitrogen can put it further. Its conduction edge passes over up to as many empty levels that are spread over fewer than ten atoms.", "notes_on_the_results": {"why_null": "Most of this design's stacks have no gap, so charge can cross their interfaces and pin the line-up. The mean barriers are left null, as are those of each stack with no gap."}, "run_times": ["r²SCAN and HSE06 on the channel's crystal in our DFT code (8 atoms): 26 s on 16 vCPUs (Intel Xeon).", "melt, quench and vibrations of the glass with PET-MAD, 6 runs (125 atoms): 2,142 to 2,286 s each on 4 vCPUs (AMD EPYC).", "r²SCAN relaxation of the glass in our DFT code, 6 runs (125 atoms): 135 to 645 s each on 16 vCPUs (AMD EPYC, Intel Xeon).", "levels of the glass in our DFT code, once with HSE06 and twice with dielectric-dependent PBE0, 6 runs (125 atoms): 434 to 827 s each on 16 vCPUs (AMD EPYC).", "melt and quench of the insulator on the channel with PET-MAD, 10 runs (239 atoms): 600 to 1,430 s each on 16 vCPUs (AMD EPYC, Intel Xeon).", "r²SCAN relaxation of the stack in our DFT code, 10 runs (239 atoms): 125 to 309 s each on 16 vCPUs (AMD EPYC, Intel Xeon)."]}